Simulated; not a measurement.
{"formula": "Cu2MgSiSe2S2", "space_group": "Fmm2", "property": "surface energy and band edges", "of": {"face": "(1 1 3)", "terminations": ["half a plane of Cu, with S at 0.32 Å beneath it as cut", "half a plane of Cu, with Se at 0.42 Å beneath it as cut"]}, "method": {"name": "r²SCAN on a slab", "program": "dft"}, "notes": ["The cut leaves half of one plane on each side, and a face that ends in a whole plane can have very different values.", "The cut breaks 3.7 Cu–S (2.29 Å), 3.7 Cu–Se (2.43 Å), 1.8 Mg–S (2.48 Å) and 1.8 Si–Se (2.28 Å) bonds per nm², for the two new faces together.", "The slab's two sides differ, so its energy and stress are their means, and any pair of numbers is in the order of the terminations.", "The slab is bare and stoichiometric. A learned potential (PET-OMat) chose its cut.", "The remaining notes are on the crystal's structure and ground state.", "r²SCAN puts Cu's and Ag's filled d levels too high, so such a compound's gap is typically 0.6 to 1.1 eV too narrow, and can close."], "caution": "Some of these results are doubtful; see the notes after them.", "structure": {"cell": {"a": 7.811, "b": 7.832, "c": 10.548}, "sites": [["Cu", "8b", 0.25, 0.25, 0], ["Mg", "4a", 0, 0, 0.2234], ["Si", "4a", 0, 0, 0.7328], ["Se", "8c", 0, 0.2318, 0.864], ["S", "8d", 0.2214, 0, 0.6101]], "relaxed_in": "r²SCAN", "starting_structure": "a calculated one from the Open Quantum Materials Database", "slab": {"atoms": 96, "thickness_A": 17.8, "surface_cell": {"a": 10.21, "b": 11.06, "gamma": 74.4}}}, "values": {"mean_surface_energy_J_per_m2": null, "ionisation_energy_eV": null, "electron_affinity_eV": null}, "ground_state": {"method": "r²SCAN", "program": "dft", "energy_above_hull_meV_per_atom": 25, "magnetic_order": "none"}, "notes_on_the_results": {"notes": ["As cut, the slab has an electric field inside, from a polar cut or from charge that passes between its sides, and it wasn't relaxed. Another termination of this face needn't have one. Such a field tilts a slab's levels, and makes its energy depend on its thickness. So its figures are unreliable, and none is given as a value."], "on_the_method": {"known_error": "None applies, since it gives no value."}}, "run_times": {"this_property": ["The learned potential PET-OMat, first guess at the structure, which DFT may not use (8 atoms): 9 s on 4 vCPUs (Intel Xeon).", "The learned potential PET-OMat, screening and relaxations of candidate slabs, 3 runs (at most 128 atoms): from 47 s (1 face) to 3.3 min (13 faces) on 16 vCPUs, summing to 5.6 min.", "r²SCAN single point, 15 runs: from 16 s (32 atoms, 16 k-points, cell with vacuum) to 6.1 min (96 atoms, 30 k-points, cell with vacuum) on 16 vCPUs (AMD EPYC), summing to 20 min.", "r²SCAN single point, 7 runs: from 12 s (8 atoms, 80 k-points) to 43 s (24 atoms, 16 k-points, cell with vacuum) on 4 vCPUs (AMD EPYC), summing to 2.6 min.", "r²SCAN relaxation in a fixed cell, 6 runs (cell with vacuum): from 16 s (24 atoms, 9 k-points, 5 steps) to 2.0 min (72 atoms, 8 k-points, 7 steps) on 16 vCPUs (AMD EPYC), summing to 4.6 min.", "r²SCAN single point with band energies, 3 runs (cell with vacuum): from 71 s (32 atoms, 16 k-points, bands at 38 k-points) to 3.5 min (72 atoms, 12 k-points, bands at 22 k-points) on 16 vCPUs (AMD EPYC), summing to 6.1 min.", "r²SCAN single point with band energies (8 atoms, 4×4×4 k-mesh, bands at 1 k-point): 9 s on 4 vCPUs (AMD EPYC).", "HSE06 single point with band energies (8 atoms, 4×4×4 k-mesh, bands at 3 k-points): 23 s on 16 vCPUs (AMD EPYC).", "HSE06 single point, 3 runs (cell with vacuum): from 4.8 min (24 atoms, 9 k-points) to 41 min (48 atoms, 6 k-points) on 16 vCPUs (AMD EPYC), summing to 58 min.", "Together these used 25 vCPU-hours.", "These runs were for 4 cuts of its faces together."]}}